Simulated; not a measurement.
{"series": "The ions of OsMeₙ, in the gas", "what_changes": "the number of Me ligands, n", "about": "These values are gathered from the members' own records, and the series may have further members that aren't given here. A pair of members is compared in the methods that have both. The methods disagree on it if two put it in opposite orders, each by more than any stated margin, and it's otherwise too close to tell if one is within that margin. Signs are counted likewise. A percentage is null where the mean size is within the margin. Agreement between methods doesn't show that they're right.", "quantities": [{"quantity": "the vertical ionisation energy, in eV", "methods_and_checks": ["Single points in PySCF, in a triple-zeta basis with diffuse functions (quadruple zeta for CCSD(T)), on ωB97X-D3(BJ) structures, with a shared spin–orbit shift and, unless the value is vertical, zero-point energy. A member may never have been made. The check that follows covers only the members that are marked as within it. On 24 measured vertical ionisation energies of transition metals' compounds (d⁰ and d¹⁰ halides and oxides, metallocenes and two carbonyls), ωB97M-V is off by a mean of 0.22 eV (2.3%), which passes the limit of 5% that was set beforehand, as do its trends."], "members": [{"member": "OsMe", "ωB97M-V": 7.81, "PBE0-D3(BJ)": 7.64, "r²SCAN-D4": 7.76, "B2GP-PLYP-D3(BJ)": 7.79, "CCSD(T)": 7.78}, {"member": "OsMe2", "ωB97M-V": 7.51, "PBE0-D3(BJ)": 7.39, "r²SCAN-D4": 7.41, "B2GP-PLYP-D3(BJ)": 7.54, "CCSD(T)": 7.56}, {"member": "OsMe3", "ωB97M-V": 7.25, "PBE0-D3(BJ)": 7.15, "r²SCAN-D4": 7.04, "B2GP-PLYP-D3(BJ)": 7.24, "CCSD(T)": 7.28}, {"member": "OsMe4", "ωB97M-V": 7.27, "PBE0-D3(BJ)": 7.14, "r²SCAN-D4": 7.03, "B2GP-PLYP-D3(BJ)": 7.22, "CCSD(T)": 7.32}], "agreement": {"margin": 0.05, "all methods": {"on_each_member's_sign": {"agree": 4, "disagree": 0}, "on_each_pair's_order": {"agree": 5, "disagree": 0, "too_close_to_tell": 1}}, "PBE0-D3(BJ) against ωB97M-V": {"on_each_member's_sign": {"agree": 4, "disagree": 0}, "on_each_pair's_order": {"agree": 5, "disagree": 0, "too_close_to_tell": 1}, "mean_difference": -0.13, "mean_absolute_difference_as_percent_of_the_mean_size": 1.7, "mean_absolute_difference_in_changes_between_members_as_percent_of_their_mean_size": 11.5}, "r²SCAN-D4 against ωB97M-V": {"on_each_member's_sign": {"agree": 4, "disagree": 0}, "on_each_pair's_order": {"agree": 5, "disagree": 0, "too_close_to_tell": 1}, "mean_difference": -0.15, "mean_absolute_difference_as_percent_of_the_mean_size": 2.0, "mean_absolute_difference_in_changes_between_members_as_percent_of_their_mean_size": 35.4}, "B2GP-PLYP-D3(BJ) against ωB97M-V": {"on_each_member's_sign": {"agree": 4, "disagree": 0}, "on_each_pair's_order": {"agree": 5, "disagree": 0, "too_close_to_tell": 1}, "mean_difference": -0.0125, "mean_absolute_difference_as_percent_of_the_mean_size": 0.4, "mean_absolute_difference_in_changes_between_members_as_percent_of_their_mean_size": 13.0}, "CCSD(T) against ωB97M-V": {"on_each_member's_sign": {"agree": 4, "disagree": 0}, "on_each_pair's_order": {"agree": 5, "disagree": 0, "too_close_to_tell": 1}, "mean_difference": 0.025, "mean_absolute_difference_as_percent_of_the_mean_size": 0.5, "mean_absolute_difference_in_changes_between_members_as_percent_of_their_mean_size": 13.5}}}, {"quantity": "the adiabatic ionisation energy, in eV", "methods_and_checks": ["Single points in PySCF, in a triple-zeta basis with diffuse functions (quadruple zeta for CCSD(T)), on ωB97X-D3(BJ) structures, with a shared spin–orbit shift and, unless the value is vertical, zero-point energy. A member may never have been made. Each ion has the lowest form that any start reached. Other isomers weren't searched for, and may lie lower. The check that follows covers only the members that are marked as within it. On 23 measured adiabatic ionisation energies of transition metals' compounds (small oxides, carbonyls, Cp compounds and three monofluorides), ωB97M-V is off by a mean of 0.22 eV (2.9%), which passes the limit of 5% that was set beforehand, as do its trends."], "members": [{"member": "OsMe", "ωB97M-V": 7.84, "PBE0-D3(BJ)": 7.68, "r²SCAN-D4": 7.79, "B2GP-PLYP-D3(BJ)": 7.83, "CCSD(T)": 7.82}, {"member": "OsMe2", "ωB97M-V": 7.49, "PBE0-D3(BJ)": 7.38, "r²SCAN-D4": 7.4, "B2GP-PLYP-D3(BJ)": 7.51, "CCSD(T)": 7.54}, {"member": "OsMe3", "ωB97M-V": 7.15, "PBE0-D3(BJ)": 7.06, "r²SCAN-D4": 6.96, "B2GP-PLYP-D3(BJ)": 7.12, "CCSD(T)": 7.18}, {"member": "OsMe4", "ωB97M-V": 7.18, "PBE0-D3(BJ)": 7.04, "r²SCAN-D4": 6.94, "B2GP-PLYP-D3(BJ)": 7.13, "CCSD(T)": 7.24}], "agreement": {"margin": 0.05, "all methods": {"on_each_member's_sign": {"agree": 4, "disagree": 0}, "on_each_pair's_order": {"agree": 5, "disagree": 0, "too_close_to_tell": 1}}, "PBE0-D3(BJ) against ωB97M-V": {"on_each_member's_sign": {"agree": 4, "disagree": 0}, "on_each_pair's_order": {"agree": 5, "disagree": 0, "too_close_to_tell": 1}, "mean_difference": -0.125, "mean_absolute_difference_as_percent_of_the_mean_size": 1.7, "mean_absolute_difference_in_changes_between_members_as_percent_of_their_mean_size": 10.1}, "r²SCAN-D4 against ωB97M-V": {"on_each_member's_sign": {"agree": 4, "disagree": 0}, "on_each_pair's_order": {"agree": 5, "disagree": 0, "too_close_to_tell": 1}, "mean_difference": -0.142, "mean_absolute_difference_as_percent_of_the_mean_size": 1.9, "mean_absolute_difference_in_changes_between_members_as_percent_of_their_mean_size": 28.2}, "B2GP-PLYP-D3(BJ) against ωB97M-V": {"on_each_member's_sign": {"agree": 4, "disagree": 0}, "on_each_pair's_order": {"agree": 5, "disagree": 0, "too_close_to_tell": 1}, "mean_difference": -0.0175, "mean_absolute_difference_as_percent_of_the_mean_size": 0.4, "mean_absolute_difference_in_changes_between_members_as_percent_of_their_mean_size": 9.7}, "CCSD(T) against ωB97M-V": {"on_each_member's_sign": {"agree": 4, "disagree": 0}, "on_each_pair's_order": {"agree": 5, "disagree": 0, "too_close_to_tell": 1}, "mean_difference": 0.03, "mean_absolute_difference_as_percent_of_the_mean_size": 0.5, "mean_absolute_difference_in_changes_between_members_as_percent_of_their_mean_size": 10.9}}}, {"quantity": "the adiabatic electron affinity, in eV", "methods_and_checks": ["Single points in PySCF, in a triple-zeta basis with diffuse functions (quadruple zeta for CCSD(T)), on ωB97X-D3(BJ) structures, with a shared spin–orbit shift and, unless the value is vertical, zero-point energy. A member may never have been made. Each ion has the lowest form that any start reached. Other isomers weren't searched for, and may lie lower. The check that follows covers only the members that are marked as within it. On 36 measured adiabatic electron affinities of transition metals' compounds (mostly oxides and carbonyls, with only two halides), ωB97M-V is off by a mean of 0.20 eV (9.8%), which passes the limit of 12% that was set beforehand, as do its trends."], "members": [{"member": "OsMe", "note": "The quintet of OsMe⁻ lies too close to its triplet to be sure of its spin. In the reference determinant of B2GP-PLYP-D3(BJ), OsMe⁻ is a mixture of spins (⟨S²⟩ is 2.32, against 2.00 for a pure triplet), which makes B2GP-PLYP-D3(BJ) less sure.", "ωB97M-V": 0.94, "PBE0-D3(BJ)": 1.03, "r²SCAN-D4": 1.08, "B2GP-PLYP-D3(BJ)": 0.95, "CCSD(T)": 1.11}, {"member": "OsMe2", "ωB97M-V": 1.15, "PBE0-D3(BJ)": 0.97, "r²SCAN-D4": 0.86, "B2GP-PLYP-D3(BJ)": 1.02, "CCSD(T)": 1.2}, {"member": "OsMe3", "ωB97M-V": 0.72, "PBE0-D3(BJ)": 0.69, "r²SCAN-D4": 0.73, "B2GP-PLYP-D3(BJ)": 0.88, "CCSD(T)": 0.98}, {"member": "OsMe4", "ωB97M-V": 0.32, "PBE0-D3(BJ)": 0.1, "r²SCAN-D4": 0.07, "B2GP-PLYP-D3(BJ)": 0.13, "CCSD(T)": 0.33}], "agreement": {"margin": 0.05, "all methods": {"on_each_member's_sign": {"agree": 4, "disagree": 0}, "on_each_pair's_order": {"agree": 5, "disagree": 1}}, "PBE0-D3(BJ) against ωB97M-V": {"on_each_member's_sign": {"agree": 4, "disagree": 0}, "on_each_pair's_order": {"agree": 5, "disagree": 1}, "mean_difference": -0.085, "mean_absolute_difference_as_percent_of_the_mean_size": 16.6, "mean_absolute_difference_in_changes_between_members_as_percent_of_their_mean_size": 39.9}, "r²SCAN-D4 against ωB97M-V": {"on_each_member's_sign": {"agree": 4, "disagree": 0}, "on_each_pair's_order": {"agree": 5, "disagree": 1}, "mean_difference": -0.0975, "mean_absolute_difference_as_percent_of_the_mean_size": 22.0, "mean_absolute_difference_in_changes_between_members_as_percent_of_their_mean_size": 57.2}, "B2GP-PLYP-D3(BJ) against ωB97M-V": {"on_each_member's_sign": {"agree": 4, "disagree": 0}, "on_each_pair's_order": {"agree": 6, "disagree": 0}, "mean_difference": -0.0375, "mean_absolute_difference_as_percent_of_the_mean_size": 15.7, "mean_absolute_difference_in_changes_between_members_as_percent_of_their_mean_size": 43.9}, "CCSD(T) against ωB97M-V": {"on_each_member's_sign": {"agree": 4, "disagree": 0}, "on_each_pair's_order": {"agree": 6, "disagree": 0}, "mean_difference": 0.123, "mean_absolute_difference_as_percent_of_the_mean_size": 15.7, "mean_absolute_difference_in_changes_between_members_as_percent_of_their_mean_size": 32.1}}}, {"quantity": "the peak of the total cross section for ionisation by electrons, in Å²", "methods_and_checks": ["The binary-encounter-Bethe (BEB) model, on PySCF's Hartree–Fock orbitals with its threshold moved to DFT's ionisation energy, or on G₀W₀'s levels from ωB97X-D3(BJ). Both have core potentials beyond Ne. On 1 measured peak cross section of a transition metal's compound, BEB on Hartree–Fock's levels is off by 0.30 Å² (2.0%), but that is too few to judge."], "members": [{"member": "OsMe", "BEB on Hartree–Fock's levels": 9.43, "BEB on G₀W₀'s levels": 11.3}, {"member": "OsMe2", "BEB on Hartree–Fock's levels": 12.5, "BEB on G₀W₀'s levels": 14.8}, {"member": "OsMe3", "BEB on Hartree–Fock's levels": 16.1, "BEB on G₀W₀'s levels": 18.8}, {"member": "OsMe4", "BEB on Hartree–Fock's levels": 19.5, "BEB on G₀W₀'s levels": 22.0}], "agreement": {"BEB on G₀W₀'s levels against BEB on Hartree–Fock's levels": {"on_each_member's_sign": {"agree": 4, "disagree": 0}, "on_each_pair's_order": {"agree": 6, "disagree": 0}, "mean_difference": 2.34, "mean_absolute_difference_as_percent_of_the_mean_size": 16.3, "mean_absolute_difference_in_changes_between_members_as_percent_of_their_mean_size": 8.0}}}, {"quantity": "the mean static electronic polarisability, in Å³", "methods_and_checks": ["ωB97M-V without its VV10 term, in PySCF, with all electrons in x2c-TZVPPall and diffuse functions. The polarisability is the electronic part alone, from the dipole in small static fields. The check that follows covers only the members that are marked as within it. On 16 measured polarisabilities (of hydrides, halides, three metallocenes and OsO4), ωB97M-V is off by a mean of 0.31 Å³ (3.6%), which passes the limit of 6% that was set beforehand, as do its trends."], "members": [{"member": "OsMe", "ωB97M-V": 10.6}, {"member": "OsMe2", "ωB97M-V": 11.5}, {"member": "OsMe3", "ωB97M-V": 12.9}, {"member": "OsMe4", "ωB97M-V": 14.9}]}]}